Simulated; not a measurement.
{"formula": "BaRhCuZn", "space_group": "R3m", "property": "Bader charges", "method": {"name": "r²SCAN, with Bader's analysis of the density", "program": "our DFT code", "known_error": "In our tests on over 100 crystals, our DFT code's and VASP's mean charges of an element differed by 0.01 e in the median, and by about 0.3 e at most, in perchlorates, where our DFT code's match a calculation with all the electrons."}, "notes": ["A Bader charge is not an oxidation state: in a salt it's usually smaller, and in an alloy it also counts how the atoms share the space.", "Our own script averages the atoms' charges, and gives any maximum of the density on a bond between two like atoms of a non-metal or metalloid to those atoms.", "Electrons between the atoms, as in an electride, count as an atom's unless the density has a maximum there."], "values": {"mean_charges_e": {"Ba": 1.19, "Rh": -0.96, "Cu": -0.26, "Zn": 0.03}, "mean_basin_volumes_Å3": {"Ba": 29.6, "Rh": 24.5, "Cu": 17.9, "Zn": 18.2}}, "structure": {"cell": {"a": 4.357, "c": 16.468}, "sites": [["Ba", "3a", 0, 0, 0], ["Rh", "3a", 0, 0, 0.1861], ["Cu", "3a", 0, 0, 0.8163], ["Zn", "3a", 0, 0, 0.5056]], "relaxed_in": "r²SCAN", "starting_structure": "a calculated one from the Alexandria database"}, "ground_state": {"method": "r²SCAN", "program": "our DFT code", "energy_above_hull_meV_per_atom": 13, "magnetic_order": "none"}, "run_times": {"this_property": ["Our DFT code, r²SCAN single point with Bader charges (4 atoms, 2,560 k-points): 38 s on 4 vCPUs (AMD EPYC)."]}}